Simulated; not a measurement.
{"material": "amorphous SiO₂/largely crystalline HfO₂ with an oxide layer of 50% Ce and 50% W", "family": "dipole layers between amorphous silica and largely crystalline hafnia", "design": {"dopant": "Ce", "codopant": "W", "share": 50}, "added_cations_1e14_per_cm2": {"Ce": 3.63, "W": 3.63}, "method": "Learned potentials made this structure. NEP89 quenched the two films, and PET-MAD relaxed them, and then, with every mass set to 25 u, melted the middle of the stack at 5000 K, held it at 3200 K for 4.5 ps, cooled it to 1400 K in 9 ps and then to 100 K, and relaxed it. r²SCAN at 500 eV (PAW, Γ point, dipole correction) then relaxed it for up to 12 steps, towards 0.12 eV/Å. Atoms tagged 0 stayed where the potentials put them, and those tagged 2 moved as one body. The undoped stacks' and crystalline oxides' values were calculated beforehand in the DFT code, with the same PAW files. A threshold shift is the vacuum step of a blank, which is the same stack with a layer of HfO₂, less this stack's.", "check_against_measurements": "This method missed its check: for six elements, differences between mean shifts were 0.32 V off, where 0.25 was allowed and predicting no change gives 0.44. That supports a large change's direction, and not its size. The other quantities are unchecked. No measured shift was compared for Ce. No measured shift was compared for W.", "limits": "There is no silicon channel, gate metal or fixed charge, and the layer was put at the interface by hand. The potentials have no explicit long-range electrostatics. PET-MAD's energies favour large dipoles more than r²SCAN's do, so it probably exaggerates differences between layers. The slab's free faces can set its gap. The melt's height is fixed by an assumed volume for each oxide, which the added thickness mostly repeats.", "note": "This is one small glass. Its step scatters from glass to glass by 0.6 to 1.2 V, depending on the layer, so only the mean of many is a prediction. A state's shares are as the DFT code divides it among the atoms, and another division would give other shares.", "zero_of_the_shifts": "The blank only adds HfO₂ to HfO₂, which should shift nothing, yet its vacuum step lies 0.26 ± 0.05 V from that of the stack with no layer, for an unknown cause. So the zero of these shifts is unsure by about that much, and those from the blank were mostly more negative than the measured ones.", "threshold_shift_of_all_cells_V": {"mean": -0.465, "standard_error": 0.059, "cells": 124, "mean_from_the_stack_with_no_layer": -0.196}, "r2SCAN": {"vacuum_step_hafnia_less_silica_eV": -1.042, "slab_gap_eV": 1.114, "highest_filled_state_shares": {"O": 0.96, "Si": 0.0, "Hf": 0.04, "W": 0.0, "Ce": 0.0}, "lowest_empty_state_shares": {"O": 0.04, "Si": 0.0, "Hf": 0.0, "W": 0.0, "Ce": 0.96}, "threshold_shift_V": -0.551, "largest_force_left_eV_per_angstrom": 0.103, "dopants": {"Ce": {"effective_coordination_number": 4.52, "oxygen_bond_angstrom": 2.212, "share_of_its_oxygens_on_Si": 0.19, "share_of_its_oxygens_on_Hf": 0.67}, "W": {"effective_coordination_number": 4.2, "oxygen_bond_angstrom": 1.809, "share_of_its_oxygens_on_Si": 0.17, "share_of_its_oxygens_on_Hf": 0.61}}, "Si_O_Si_bridges": 44, "oxygens_on_one_Si": 8, "O_O_bonds": 0}, "structure_from_the_learned_potentials": {"cell_angstrom": [10.5, 10.5, 30.0], "elements": "O O O Si O Si O Si O O O Si Si O Si O Si O O Si O O O Si Si O O O Si Si O Si O Si O Si O Si O Si O O Si O Si O O O O Si O O O O O O O O O O Si O Si O Si O O O O O Si O O O O O Hf O Hf Hf Hf Hf O O O O Hf O O Hf O O Hf O O Hf O O Hf O O O Hf O O O O Hf O Hf Hf O O O Hf O Hf O Hf O Hf O O Hf O O O O O O O O O O Hf Hf O Hf O Hf O O Hf O W O O O O Ce O O O O Ce O Ce O O O W O O O W W O O O O Ce O", "tags": "0001011001011100000101101101110001101010100110110100101011000011010100011111211122112121222222122211211121212212221112121112222121121121221221121111111111111111111111111111", "positions_angstrom": [[5.747, 2.725, 7.567], [1.735, 3.892, 5.599], [0.318, 4.396, 7.745], [6.339, 2.964, 9.043], [6.294, 5.914, 7.427], [8.327, 1.839, 13.016], [2.491, 6.982, 16.408], [0.259, 4.372, 6.118], [9.318, 0.576, 5.337], [7.961, 5.674, 14.279], [5.131, 6.697, 5.332], [0.017, 8.68, 11.604], [0.882, 4.886, 9.149], [2.467, 4.518, 9.282], [8.843, 1.992, 5.997], [10.344, 5.91, 5.715], [7.461, 5.685, 8.529], [9.013, 8.357, 5.977], [1.593, 8.544, 7.701], [7.693, 7.959, 10.846], [6.5, 4.325, 5.376], [5.073, 8.588, 9.953], [1.463, 2.442, 11.501], [5.953, 2.95, 5.978], [1.3, 7.917, 9.152], [10.207, 9.947, 12.538], [3.918, 0.04, 8.564], [10.497, 4.073, 10.23], [2.667, 8.813, 12.676], [4.253, 9.987, 10.152], [9.634, 3.344, 5.507], [9.035, 6.769, 6.179], [1.346, 0.962, 8.369], [3.872, 4.583, 10.108], [3.32, 4.532, 11.634], [6.416, 5.857, 5.798], [0.511, 8.991, 10.058], [2.049, 9.017, 6.218], [7.537, 0.728, 12.149], [10.226, 0.905, 8.4], [7.336, 6.701, 9.832], [4.352, 7.884, 7.67], [3.193, 3.701, 6.327], [0.58, 6.47, 9.221], [4.259, 7.42, 9.236], [0.735, 9.336, 5.361], [2.75, 7.566, 9.755], [7.709, 0.01, 19.947], [9.304, 1.963, 7.566], [6.959, 0.42, 10.669], [8.743, 6.346, 7.752], [9.842, 10.011, 7.673], [9.0, 1.236, 14.322], [4.4, 3.028, 5.414], [7.602, 9.496, 10.185], [3.531, 5.275, 6.808], [5.022, 3.436, 9.902], [5.352, 0.413, 10.848], [7.236, 1.981, 5.662], [2.794, 10.474, 6.326], [9.833, 9.723, 6.073], [7.792, 6.409, 5.224], [10.437, 2.599, 10.901], [3.729, 7.798, 13.434], [3.943, 6.858, 6.434], [9.973, 1.364, 9.949], [7.516, 4.09, 8.846], [1.332, 7.931, 12.269], [2.828, 7.73, 5.621], [3.059, 2.506, 7.449], [2.815, 0.906, 7.679], [7.126, 1.682, 9.646], [3.924, 3.944, 18.976], [2.227, 9.921, 13.771], [3.535, 7.254, 18.792], [0.98, 9.848, 16.525], [0.502, 5.611, 24.346], [5.667, 1.634, 20.508], [5.528, 10.218, 19.83], [5.686, 4.02, 17.957], [2.254, 8.275, 23.241], [7.501, 5.612, 24.346], [8.943, 2.243, 18.634], [0.42, 1.943, 16.409], [7.503, 6.864, 22.762], [3.995, 2.17, 12.703], [9.252, 8.275, 23.244], [5.556, 5.708, 20.867], [7.5, 4.14, 22.958], [5.749, 3.024, 23.248], [0.501, 9.39, 22.958], [9.25, 4.464, 24.773], [7.503, 0.359, 24.352], [7.5, 1.613, 22.77], [5.993, 0.269, 15.118], [0.502, 0.358, 24.352], [5.756, 9.712, 24.774], [2.252, 4.462, 24.776], [6.556, 7.752, 17.249], [2.244, 3.002, 21.134], [7.504, 9.393, 22.955], [5.249, 7.292, 15.68], [9.201, 9.169, 19.268], [7.009, 3.782, 19.499], [5.747, 1.656, 24.725], [9.672, 5.422, 20.466], [2.25, 6.904, 24.714], [0.55, 6.987, 20.595], [5.752, 6.907, 24.716], [4.0, 5.611, 24.344], [2.694, 5.521, 17.926], [3.998, 4.138, 22.956], [9.25, 9.71, 24.776], [9.253, 1.654, 24.725], [2.24, 3.089, 15.943], [5.793, 9.348, 18.084], [3.665, 6.273, 14.951], [2.249, 1.652, 24.727], [0.502, 3.739, 20.469], [5.749, 4.466, 24.77], [3.066, 2.118, 19.427], [1.66, 5.408, 19.828], [1.343, 4.475, 16.989], [2.25, 3.021, 23.251], [0.501, 6.863, 22.761], [4.002, 6.864, 22.761], [2.254, 9.709, 24.772], [6.762, 7.995, 12.188], [9.254, 6.905, 24.718], [4.017, 4.771, 16.549], [5.483, 8.504, 20.957], [0.501, 1.611, 22.769], [1.034, 2.505, 19.007], [6.214, 5.94, 18.143], [9.25, 3.023, 23.25], [4.126, 7.068, 20.675], [3.999, 1.612, 22.769], [5.754, 8.275, 23.242], [9.367, 8.181, 21.048], [4.004, 0.359, 24.352], [4.006, 9.391, 22.958], [9.28, 2.88, 21.171], [7.652, 2.013, 20.34], [0.502, 4.138, 22.959], [6.786, 4.442, 14.443], [4.678, 5.929, 9.678], [9.039, 10.398, 17.475], [2.29, 7.914, 21.148], [3.168, 9.676, 11.338], [7.503, 5.953, 20.302], [7.547, 8.406, 15.634], [2.99, 1.904, 17.408], [4.172, 2.292, 15.246], [2.669, 4.481, 14.211], [0.417, 0.237, 14.469], [3.575, 0.139, 19.464], [2.252, 9.035, 17.808], [6.75, 3.944, 16.16], [5.675, 1.808, 17.656], [3.75, 10.048, 16.431], [4.81, 0.981, 16.253], [5.256, 5.175, 13.935], [9.214, 7.734, 11.391], [7.202, 2.989, 13.402], [10.198, 1.201, 17.911], [2.641, 3.161, 12.784], [0.423, 7.981, 18.868], [9.398, 2.656, 12.117], [0.383, 0.068, 19.204], [1.598, 2.239, 14.132], [6.224, 8.646, 14.105], [8.041, 7.677, 18.675]]}, "structure_after_r2SCAN": {"cell_angstrom": [10.5, 10.5, 30.0], "elements": "O O O Si O Si O Si O O O Si Si O Si O Si O O Si O O O Si Si O O O Si Si O Si O Si O Si O Si O Si O O Si O Si O O O O Si O O O O O O O O O O Si O Si O Si O O O O O Si O O O O O Hf O Hf Hf Hf Hf O O O O Hf O O Hf O O Hf O O Hf O O Hf O O O Hf O O O O Hf O Hf Hf O O O Hf O Hf O Hf O Hf O O Hf O O O O O O O O O O Hf Hf O Hf O Hf O O Hf O W O O O O Ce O O O O Ce O Ce O O O W O O O W W O O O O Ce O", "tags": "0001011001011100000101101101110001101010100110110100101011000011010100011111211122112121222222122211211121212212221112121112222121121121221221121111111111111111111111111111", "positions_angstrom": [[5.747, 2.725, 7.567], [1.735, 3.892, 5.599], [0.318, 4.396, 7.745], [6.334, 2.975, 9.039], [6.294, 5.914, 7.427], [8.296, 1.889, 12.987], [2.48, 7.167, 16.234], [0.259, 4.372, 6.118], [9.318, 0.576, 5.337], [8.151, 5.683, 14.073], [5.131, 6.697, 5.332], [0.001, 8.736, 11.565], [0.876, 4.897, 9.146], [2.465, 4.534, 9.25], [8.843, 1.992, 5.997], [10.344, 5.91, 5.715], [7.461, 5.685, 8.529], [9.013, 8.357, 5.977], [1.593, 8.544, 7.701], [7.705, 7.977, 10.813], [6.5, 4.325, 5.376], [5.061, 8.597, 9.957], [1.512, 2.458, 11.431], [5.953, 2.95, 5.978], [1.298, 7.921, 9.151], [10.178, 10.025, 12.463], [3.918, 0.04, 8.564], [10.49, 4.085, 10.231], [2.639, 8.92, 12.603], [4.256, 10.007, 10.126], [9.634, 3.344, 5.507], [9.035, 6.769, 6.179], [1.346, 0.962, 8.369], [3.873, 4.608, 10.065], [3.33, 4.615, 11.591], [6.416, 5.857, 5.798], [0.502, 9.018, 10.022], [2.049, 9.017, 6.218], [7.543, 0.745, 12.123], [10.226, 0.905, 8.4], [7.343, 6.709, 9.824], [4.352, 7.884, 7.67], [3.193, 3.701, 6.327], [0.572, 6.479, 9.221], [4.25, 7.432, 9.234], [0.735, 9.336, 5.361], [2.744, 7.566, 9.761], [7.68, 0.305, 19.762], [9.304, 1.963, 7.566], [6.968, 0.425, 10.645], [8.743, 6.346, 7.752], [9.842, 10.011, 7.673], [8.917, 1.299, 14.325], [4.4, 3.028, 5.414], [7.615, 9.511, 10.141], [3.531, 5.275, 6.808], [5.012, 3.446, 9.884], [5.367, 0.396, 10.859], [7.236, 1.981, 5.662], [2.794, 10.474, 6.326], [9.833, 9.723, 6.073], [7.792, 6.409, 5.224], [10.463, 2.604, 10.886], [3.747, 7.927, 13.296], [3.943, 6.858, 6.434], [9.978, 1.371, 9.946], [7.516, 4.09, 8.846], [1.312, 8.013, 12.251], [2.828, 7.73, 5.621], [3.059, 2.506, 7.449], [2.815, 0.906, 7.679], [7.117, 1.689, 9.63], [3.93, 4.201, 18.816], [2.231, 10.041, 13.69], [3.537, 7.525, 18.592], [0.906, 10.017, 16.371], [0.474, 5.946, 24.141], [5.611, 1.936, 20.292], [5.518, 10.511, 19.61], [5.697, 4.265, 17.788], [2.225, 8.611, 23.036], [7.473, 5.947, 24.141], [8.894, 2.532, 18.465], [0.414, 2.158, 16.264], [7.474, 7.199, 22.558], [4.024, 2.206, 12.595], [9.223, 8.61, 23.039], [5.531, 6.016, 20.674], [7.472, 4.475, 22.754], [5.72, 3.36, 23.043], [0.472, 9.726, 22.754], [9.222, 4.799, 24.568], [7.475, 0.695, 24.147], [7.471, 1.949, 22.566], [5.949, 0.459, 15.016], [0.473, 0.694, 24.148], [5.728, 10.048, 24.569], [2.223, 4.797, 24.571], [6.519, 8.002, 17.083], [2.236, 3.331, 20.943], [7.476, 9.728, 22.75], [5.186, 7.559, 15.555], [9.165, 9.449, 19.081], [6.998, 4.085, 19.36], [5.718, 1.991, 24.52], [9.639, 5.725, 20.26], [2.222, 7.239, 24.509], [0.525, 7.283, 20.406], [5.723, 7.242, 24.511], [3.972, 5.947, 24.139], [2.706, 5.748, 17.784], [3.97, 4.474, 22.751], [9.221, 10.046, 24.572], [9.225, 1.989, 24.52], [2.217, 3.271, 15.839], [5.75, 9.635, 17.852], [3.673, 6.406, 14.823], [2.221, 1.987, 24.522], [0.484, 4.019, 20.275], [5.721, 4.801, 24.565], [3.091, 2.376, 19.317], [1.642, 5.702, 19.651], [1.368, 4.688, 16.86], [2.221, 3.357, 23.046], [0.473, 7.198, 22.556], [3.974, 7.2, 22.556], [2.226, 10.045, 24.567], [6.764, 8.034, 12.139], [9.226, 7.24, 24.513], [4.07, 5.017, 16.416], [5.462, 8.809, 20.739], [0.473, 1.947, 22.564], [1.025, 2.741, 18.862], [6.201, 6.193, 17.97], [9.221, 3.359, 23.045], [4.1, 7.382, 20.495], [3.97, 1.948, 22.564], [5.726, 8.611, 23.037], [9.346, 8.488, 20.852], [3.975, 0.694, 24.147], [3.978, 9.727, 22.753], [9.252, 3.199, 20.97], [7.617, 2.303, 20.192], [0.473, 4.474, 22.754], [6.864, 4.583, 14.284], [4.691, 5.942, 9.643], [9.003, 10.673, 17.299], [2.262, 8.229, 20.924], [3.114, 9.76, 11.254], [7.49, 6.226, 20.124], [7.497, 8.566, 15.429], [3.014, 2.122, 17.298], [4.192, 2.522, 15.143], [2.706, 4.588, 14.11], [0.396, 0.376, 14.37], [3.554, 0.376, 19.302], [2.242, 9.252, 17.647], [6.811, 4.166, 16.021], [5.686, 2.048, 17.529], [3.662, 10.297, 16.271], [4.79, 1.197, 16.156], [5.369, 5.432, 13.827], [9.22, 7.763, 11.37], [7.175, 3.064, 13.274], [10.15, 1.478, 17.776], [2.68, 3.214, 12.707], [0.382, 8.25, 18.663], [9.46, 2.632, 12.135], [0.322, 0.334, 19.057], [1.616, 2.354, 14.044], [6.118, 8.86, 13.96], [7.991, 7.956, 18.512]]}, "run_times": ["melt and quench of 2 cells with the learned potential PET-MAD, 64 runs (172 atoms): 3,196 to 5,453 s each on 4 vCPUs (AMD EPYC).", "r²SCAN relaxation, 128 runs (172 atoms): 432 to 8,788 s each on 16 vCPUs (AMD EPYC, Intel Xeon).", "HSE06 single point, 4 runs (172 atoms): 599 to 1,943 s each on 16 vCPUs (AMD EPYC, Intel Xeon)."]}